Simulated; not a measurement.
{"formula": "FeGeF6", "space_group": "P-1", "property": "magnetic ordering temperature, exchange couplings and magnons", "method": {"name": "r²SCAN+U (U = 2.5 eV on Fe) fit to collinear orders' energies, with a classical Monte Carlo", "program": "The DFT code and UppASD 6.0.2", "known_error": "On oxides and fluorides with a U it was mostly too low, and came within a quarter of the measured ordering temperature for 7 of 9 in our first test but only 1 of 11 in a second, where it gave 0.1 to 2 times the measured one, and it was far too high for a ferromagnetic iodide."}, "notes": ["The couplings are from the energies of collinear orders, with the relaxed crystal held. 17 runs were made, in cells of up to 32 atoms. The k-meshes have 30 to 60 points.", "The magnons are from linear spin-wave theory without anisotropy.", "The Curie–Weiss temperature is much rougher than an ordering temperature, and can have the wrong sign where couplings compete.", "A coupling's neighbours are the number of such pairs that an atom of its first site has, on average.", "With the same couplings, quantum spins S would have mean-field and Curie–Weiss temperatures (S + 1)/S times as large as these classical ones.", "With a U the couplings and magnons may still be too strong. Classical spins order too low, which can hide that in the temperature.", "The remaining notes are on the crystal's structure and ground state.", "In our tests on five chlorides and bromides, the gap in r²SCAN with a U was up to 1.5 eV too narrow. We have tested no fluoride, whose gap may be several eV too narrow.", "r²SCAN+U can choose the wrong magnetic order, or give one to a crystal that really has none.", "With a U, an order of the d orbitals can distort a crystal far more than it really does."], "values": {"neel_temperature_K": 2.9, "mean_field_temperature_K": 4.5, "curie_weiss_temperature_K": -6.3, "model_keeps_the_order": true, "magnon_bandwidth_meV": 0.7, "fastest_magnon_speed_km_per_s": 0.44, "slowest_magnon_speed_km_per_s": 0.1, "mean_spins_with_what_they_induce_μB": {"Fe": 4.0}, "chief_couplings": [{"pair": "Fe–Fe", "distance_Å": 4.93, "neighbours": 2, "spins": "opposed", "J_meV": -0.13}, {"pair": "Fe–Fe", "distance_Å": 5.0, "neighbours": 2, "spins": "parallel", "J_meV": -0.04}, {"pair": "Fe–Fe", "distance_Å": 5.03, "neighbours": 2, "spins": "opposed", "J_meV": -0.05}, {"pair": "Fe–Fe", "distance_Å": 5.33, "neighbours": 2, "spins": "opposed", "J_meV": -0.21}, {"pair": "Fe–Fe", "distance_Å": 5.35, "neighbours": 2, "spins": "parallel", "J_meV": -0.09}, {"pair": "Fe–Fe", "distance_Å": 5.41, "neighbours": 2, "spins": "opposed", "J_meV": -0.31}, {"pair": "Fe–Fe", "distance_Å": 7.32, "neighbours": 2, "spins": "parallel", "J_meV": 0.01}]}, "structure": {"cell": {"a": 4.933, "b": 5.004, "c": 5.334, "alpha": 63.06, "beta": 62.73, "gamma": 60.84}, "sites": [["Fe", "1a", 0, 0, 0], ["Ge", "1h", 0.5, 0.5, 0.5], ["F", "2i", 0.1412, 0.3972, 0.7351], ["F", "2i", 0.2658, 0.8509, 0.2712], ["F", "2i", 0.4033, 0.7312, 0.7262]], "relaxed_in": "r²SCAN+U (U = 2.5 eV on Fe)", "starting_structure": "a calculated one, made by putting other elements into a structure from the Materials Project or the Crystallography Open Database and relaxing it with the learned potential PET-OMat"}, "ground_state": {"method": "r²SCAN+U", "program": "dft", "energy_above_hull_meV_per_atom": 0, "magnetic_order": "antiferromagnetic"}, "notes_on_the_results": {"notes": ["They are fitted to E = −Σ J e·e over pairs of unit vectors, so a positive J favours parallel spins. There are 7 couplings, out to 7.3 Å, which take in those of longer bonds. The fit misses the energies by 0.01 meV per spin, where those energies span 1.4 meV per spin.", "All of one atom's couplings add up to: Fe +1.17 meV. In such a sum each counts as positive where it favours this order. In the model, parallel spins lie 1.4 meV per spin above this order, with the structure held.", "In the model this order is stable against every small turn, so no spiral, canting or other order lies lower.", "The remaining notes are on the crystal's structure and ground state.", "The crystal's relaxation began in space group R-3 with 8 atoms in the primitive cell, and didn't keep that symmetry."]}, "run_times": {"this_property": ["r²SCAN+U single point, 17 runs (spin-polarised): from 9 s (16 atoms, 60 k-points) to 36 s (32 atoms, 36 k-points) on 16 vCPUs (AMD EPYC), summing to 5.3 min.", "UppASD, classical Heisenberg Monte Carlo temperature scan with the model's ground state and spin waves (2 spins and 14 couplings per cell, supercells of some thousands of spins): 24 s on 16 vCPUs (AMD EPYC).", "Together these used 91 vCPU-minutes."]}}